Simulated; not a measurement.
{"material": "amorphous Si₃₇Al₃₃La₃₀ oxide", "nominal_atomic_percent": {"Al": 12.29, "La": 11.17, "O": 62.76, "Si": 13.78}, "how_its_cells_were_made": "The learned potential PET-MAD-S 1.6 cooled 6 melts of about 102 atoms (starting temperature 4200 to 4400 K) at 92 to 97 K/ps, with its pressure corrected to DFT's, to 45% of their starting temperature, and then to 300 K in a few ps. VASP, in r²SCAN+rVV10 without spin, then relaxed each glass's atoms and volume at 0 K. Springs kept the hot anions from pairing. So fast a quench leaves more disorder than a real glass has, and the composition may really crystallise or unmix.", "cell": "Number 5 of 6. One cell's values scatter about the glass's.", "atoms_in_the_cell": {"Al": 13, "La": 11, "O": 64, "Si": 14}, "structure": {"method": "A learned potential's quench, last relaxed in r²SCAN+rVV10 by our DFT code.", "cubic_cell_side_angstrom": 11.276, "positions_angstrom": {"Al": [[7.26, 1.34, 6.74], [1.93, 5.49, 3.87], [7.31, 8.67, 4.81], [10.71, 1.69, 6.65], [0.97, 0.4, 2.07], [3.65, 10.47, 3.85], [6.7, 1.59, 3.87], [0.28, 10.14, 6.42], [8.19, 6.84, 9.83], [0.95, 3.61, 1.6], [1.39, 8.96, 3.64], [9.41, 8.28, 7.08], [0.98, 6.93, 6.53]], "La": [[5.68, 7.47, 7.86], [10.56, 10.3, 10.01], [3.83, 9.79, 0.04], [6.35, 1.09, 10.02], [6.13, 3.83, 1.65], [9.42, 2.0, 1.33], [10.02, 4.74, 7.59], [10.15, 6.45, 3.82], [4.62, 3.75, 5.24], [2.24, 4.86, 9.86], [9.5, 10.85, 4.0]], "O": [[8.24, 7.62, 8.23], [6.12, 9.15, 6.01], [8.16, 10.66, 10.17], [9.69, 4.53, 4.9], [9.81, 1.97, 3.74], [6.27, 2.87, 6.62], [6.05, 0.18, 7.43], [7.65, 6.92, 4.61], [4.25, 5.86, 8.93], [10.6, 11.03, 1.97], [2.3, 4.25, 5.05], [3.16, 8.68, 3.96], [1.26, 5.35, 7.31], [5.47, 7.63, 3.7], [4.68, 4.69, 11.25], [1.8, 10.55, 7.11], [0.69, 2.07, 2.27], [5.16, 2.3, 3.5], [0.12, 3.65, 9.24], [7.27, 2.27, 0.33], [4.2, 9.52, 7.53], [5.45, 6.06, 5.92], [1.38, 6.31, 0.1], [8.42, 4.69, 1.38], [7.42, 9.47, 3.26], [10.83, 0.28, 5.75], [10.77, 3.98, 0.61], [10.86, 1.18, 8.3], [7.36, 0.6, 5.17], [2.03, 0.3, 0.64], [0.81, 7.95, 2.35], [5.88, 9.22, 9.8], [8.16, 8.16, 10.98], [2.07, 7.97, 7.35], [9.4, 5.64, 10.23], [0.44, 3.08, 6.48], [4.94, 10.57, 2.68], [2.5, 9.51, 9.51], [0.06, 8.6, 11.16], [6.57, 6.17, 9.9], [7.76, 4.82, 7.74], [2.3, 3.13, 0.47], [4.32, 11.05, 5.34], [3.94, 8.08, 1.5], [10.28, 6.54, 1.29], [3.4, 6.1, 3.26], [10.54, 9.47, 7.73], [8.83, 9.02, 5.6], [10.73, 1.37, 10.77], [7.74, 2.11, 8.37], [10.48, 6.91, 6.68], [1.83, 1.73, 9.68], [7.32, 0.6, 2.52], [1.08, 6.7, 4.8], [0.79, 4.91, 2.75], [7.6, 3.1, 3.99], [9.09, 2.41, 6.23], [5.84, 3.69, 9.17], [0.24, 9.2, 4.9], [3.1, 3.44, 7.35], [4.16, 1.19, 10.9], [5.91, 5.04, 3.58], [1.97, 10.69, 3.22], [6.49, 10.06, 0.77]], "Si": [[6.94, 3.51, 7.97], [2.58, 9.41, 7.91], [9.68, 5.2, 0.52], [6.52, 10.46, 2.35], [3.99, 7.57, 3.0], [0.22, 2.06, 9.52], [0.42, 7.38, 0.84], [2.61, 1.62, 11.11], [5.19, 10.41, 6.53], [5.35, 5.12, 9.88], [6.14, 6.33, 4.47], [1.81, 3.94, 6.59], [7.23, 9.43, 10.69], [9.07, 3.05, 4.66]]}}, "density": {"method": "The volume that VASP's r²SCAN+rVV10 gave after the learned potential's quench.", "known_error": "It was 4% from the measured density (root mean square) in 45 oxide glasses and dense films.", "g_per_cm3": 3.82}, "thermal_conductivity": {"method": "Calculated by the harmonic theory of Allen and Feldman, in r²SCAN+rVV10 without spin, by our plane-wave PAW DFT code. That relaxed the cell's atoms again at its volume, to 0.003 eV/Å, and found its force constants by perturbation theory, at 500 eV and Γ. They were interpolated to 4×4×4 wavevectors, with the long-ranged forces of the Born charges. A mode's diffusivity sums its couplings to the others by the heat flux, and we gave that sum's delta function a Gaussian's standard deviation of 1.3 meV, which is four spacings of the lower half of the modes. The modes have Bose–Einstein statistics, and the structure is frozen at every temperature. Anharmonicity, the long free paths of sound waves, any electrons' heat and a film's interfaces are left out.", "known_error": "It usually reads low, and it failed its check on films. For about 55 bulk oxide glasses at room temperature, it gave a median 0.8 of the measured value, and 0.65 to 1.1 for eight in ten. About a quarter of those were measured as diffusivities, which we multiplied by our own heat capacities. For 19 oxide and nitride films the median was 0.8 too, but that range was 0.5 to 1.6, and it predicted the changes between one laboratory's films no better than assuming none. In–Zn and In–Ga–Zn oxides read 0.45 to 0.75, and no oxide of Hf or Zr could be checked. Other temperatures are nearly unchecked, and the cold values can be much lower still, as Si₃N₄'s was at 100 K.", "cautions": ["Some of these results are doubtful; see the notes after them."], "at_300_k_w_per_m_k": 0.711, "along_x_y_and_z_at_300_k_w_per_m_k": [0.691, 0.758, 0.684], "by_temperature_w_per_m_k": {"100 K": 0.38, "150 K": 0.509, "200 K": 0.599, "250 K": 0.663, "300 K": 0.711, "400 K": 0.776, "500 K": 0.815, "600 K": 0.84}, "notes_on_the_results": {"cautions": ["In this cell, some interpolated modes away from Γ are imaginary, and are left out."]}}, "dielectric_response": {"method": "Perturbation theory in r²SCAN+rVV10 by our DFT code, on a shifted 2×2×2 mesh, with the ions' part from the harmonic modes at Γ. One soft mode can dominate that part in a cell.", "known_error": "These weren't themselves checked against measurements. In 356 oxide cells both constants were a median 2% above those of a method in VASP, whose static constant erred by about 25% against measured oxides. That one was 1.6 to 1.8 times too high for five of nine films with much La or Zr, and only 0.4 to 0.6 of the four highest measured constants, those of Nb₂O₅, SrTa₂O₆, LaLuO₃ and a bismuth borate.", "electronic_dielectric_constant": 2.92, "static_dielectric_constant": 11.8, "mean_born_charges_e": {"Al": 2.68, "La": 3.96, "O": -1.92, "Si": 3.16}}, "run_times": ["r²SCAN+rVV10 relaxation, perturbation theory with a field and Allen–Feldman sums in our DFT code (102 atoms): 333 s on 16 vCPUs (AMD EPYC)."]}